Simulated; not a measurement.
{"formula": "C4H6O6Zn", "space_group": "P2_1/c", "property": "large polarons", "method": {"name": "r²SCAN+rVV10, by Fröhlich's model and Feynman's solution of it, from the band masses, the Born charges and the vibrations at Γ, with the response to a field in r²SCAN", "program": "dft", "known_error": "In our tests on six simple semiconductors and halides, the electrons' coupling lay within 20% of the value that follows from measurements in five (listed by Devreese, arXiv:cond-mat/0004497) and was half of it in CuCl (whose measured phonon we took from memory), and holes, edges of d or f bands and compounds of Pb, Bi or Po weren't tested."}, "notes": ["Masses are in electron masses, at the polar phonons' energy from each band edge, and α is the Fröhlich coupling. The model leaves out short-range forces, which can trap a carrier whatever its α.", "Here k is in the reciprocal vectors of the cell that is given.", "The remaining notes are on the crystal's structure and ground state.", "The gap in r²SCAN+rVV10 is typically 20 to 30% too narrow, by our tests."], "caution": "Some of these results are doubtful; see the notes after them.", "structure": {"cell": {"a": 3.319, "b": 10.155, "c": 8.812, "beta": 95.94}, "sites": [["Zn", "2a", 0, 0, 0], ["H", "4e", 0.1684, 0.1308, 0.5645], ["H", "4e", 0.4478, 0.2084, 0.9231], ["H", "4e", 0.5248, 0.6773, 0.3923], ["C", "4e", 0.0854, 0.0558, 0.4794], ["C", "4e", 0.1627, 0.0804, 0.3191], ["O", "4e", 0.0524, 0.5084, 0.7234], ["O", "4e", 0.335, 0.1869, 0.288], ["O", "4e", 0.502, 0.1396, 0.0051]], "relaxed_in": "r²SCAN+rVV10", "starting_structure": "a measured one from the Crystallography Open Database"}, "values": {"electron_frohlich_coupling": 7.83, "electron_polaron_binding_meV": null, "electron_polaron_mass_m_e": null, "hole_frohlich_coupling": null, "hole_polaron_binding_meV": null, "hole_polaron_mass_m_e": null, "mean_longitudinal_polar_phonon_meV": 49}, "ground_state": {"method": "r²SCAN+rVV10", "program": "dft", "energy_above_hull_meV_per_atom": 121, "magnetic_order": "none"}, "notes_on_the_results": {"notes": ["ε∞ is 2.84 and ε₀ is 6.31, and 1/ε∞ − 1/ε₀, as a mean over directions, is 0.193. The longitudinal polar modes that screen most lie between 14 and 202 meV. One mean stands for them only roughly.", "Electrons, at a point near k = (0, 0, 0.39): the conductivity mass is 2.7, and α uses ⟨√m⟩² = 5.2, over 2 bands. Summed over the polar modes, α is 7.83, and with a mean phonon of 53 meV the length √(ħ/2mω) is 3.7 Å. The polaron is bound by 497 meV, and its mass is 2000. With the band's anisotropy, the coupling is taken to add to the polaron's mass as α = 14.81 would in a round band. The bands' mixing, which is left out, would make the polaron heavier. By direction and band, the masses run from about 0.95 to 90 or more, so one mass stands for them only roughly. The polaron's binding and mass count as no value, since so strongly coupled a carrier may well trap itself and hop, which a large polaron's model doesn't describe.", "Holes, at a point near k = (0.44, 0, −0.4): their bands are flat in some direction, so they have no mass, and the model doesn't apply."]}, "run_times": {"this_property": ["r²SCAN+rVV10 finite-difference Γ-point phonons with their ground state (34 atoms, 40 k-points): 3.1 min on 16 vCPUs (AMD EPYC).", "r²SCAN DFPT permittivity and Born charges with their ground state (34 atoms, 40 k-points, further k-points of its own for the field's response): 18 s on 16 vCPUs (AMD EPYC).", "r²SCAN+rVV10 single point with band energies, 6 runs (34 atoms, 40 k-points): from 5 s (bands at 20 k-points) to 14 s (bands at 197 k-points) on 16 vCPUs (AMD EPYC), summing to 53 s.", "Together these used 68 vCPU-minutes."]}}